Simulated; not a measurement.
{"formula": "Y5Ir2Sn", "space_group": "I4/mcm", "property": "magnetic ground state among collinear orders", "method": {"name": "r²SCAN", "program": "dft", "known_error": "On metals with no moment on V to Ni or in an f shell in our tests, it told rightly whether a magnet has a net moment or is an antiferromagnet in 4 of 7, gave moments to 7 of 18 that have no magnetic order, and made weak magnets' moments several times too large. Its competing phases and elements may have used any of our builds. Put on one zero, their energies agreed within 0.13 meV per atom in nine of ten, but about one magnetic run in fifty ended in another state."}, "notes": ["The values with spin–orbit coupling rest on a further run, with no atom moved and the spins started along c. All the others leave it out.", "The polarisation is averaged over about 0.1 eV."], "caution": "Some of these results are doubtful; see the notes after them.", "structure": {"cell": {"a": 7.731, "c": 13.682}, "sites": [["Y", "4c", 0, 0, 0], ["Y", "16l", 0.1596, 0.6596, 0.1337], ["Ir", "8h", 0.3609, 0.8609, 0], ["Sn", "4a", 0, 0, 0.25]], "relaxed_in": "r²SCAN", "starting_structure": "a calculated one from the Alexandria database"}, "values": {"magnetic_order": "ferromagnetic", "kind_of_order_is_decided_in_this_method": false, "net_moment_μB_per_formula_unit": 0.42, "magnetisation_T": 0.024, "spin_polarisation_at_fermi_level_percent": 7, "with_spin_orbit": {"net_spin_moment_μB_per_formula_unit": 0.47}, "without_it_on_the_same_k_points": {"net_spin_moment_μB_per_formula_unit": 0.46}, "list_of_orders": [{"order": "parallel spins", "energy_meV_per_magnetic_atom": -2.1}, {"order": "no moments", "energy_meV_per_magnetic_atom": 0}]}, "ground_state": {"method": "r²SCAN", "program": "dft", "energy_above_hull_meV_per_atom": 27}, "notes_on_the_results": {"notes": ["By their coarse meshes of k-points, the list's energies can be several meV off.", "The magnetic order is undecided, since the lowest states are too close to rank with confidence. One of them has no moments, and the values are for another. The moment lies between the atoms. DFT often gives a metal weak moments that the real one lacks, so this one's may not be real.", "This is the lowest state found from eight collinear starts. The list's distances and energies, per magnetic atom, are from rougher runs with fewer k-points, on the structure relaxed from parallel spins. With the two compared states relaxed and with the full k-points, the best other state lies 2.4 meV per magnetic atom higher. The atoms that count as magnetic here are 4/5 of the Y and all of the Ir."]}}